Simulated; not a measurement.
{"material": "amorphous SiO₂/largely crystalline HfO₂ with an oxide layer of 75% Al and 25% La", "family": "dipole layers between amorphous silica and largely crystalline hafnia", "design": {"dopant": "Al", "codopant": "La", "share": 25}, "added_cations_1e14_per_cm2": {"Al": 5.44, "La": 1.81}, "method": "Learned potentials made this structure. NEP89 quenched the two films, and PET-MAD relaxed them, and then, with every mass set to 25 u, melted the middle of the stack at 5000 K, held it at 3200 K for 4.5 ps, cooled it to 1400 K in 9 ps and then to 100 K, and relaxed it. r²SCAN at 500 eV (PAW, Γ point, dipole correction) then relaxed it for up to 12 steps, towards 0.12 eV/Å. Atoms tagged 0 stayed where the potentials put them, and those tagged 2 moved as one body. The undoped stacks' and crystalline oxides' values were calculated beforehand in the DFT code, with the same PAW files. A threshold shift is the vacuum step of a blank, which is the same stack with a layer of HfO₂, less this stack's.", "check_against_measurements": "This method missed its check: for six elements, differences between mean shifts were 0.32 V off, where 0.25 was allowed and predicting no change gives 0.44. That supports a large change's direction, and not its size. The other quantities are unchecked. Measured with Al alone, in other stacks: +40 mV for each 10¹⁴/cm² (Suarez-Segovia et al., IEEE Electron Device Letters), and +0.12 V for 0.56 nm of its oxide (Zheng et al., IEEE Transactions on Electron Devices, 2022).", "limits": "There is no silicon channel, gate metal or fixed charge, and the layer was put at the interface by hand. The potentials have no explicit long-range electrostatics. PET-MAD's energies favour large dipoles more than r²SCAN's do, so it probably exaggerates differences between layers. The slab's free faces can set its gap. The melt's height is fixed by an assumed volume for each oxide, which the added thickness mostly repeats.", "note": "This is one small glass. Its step scatters from glass to glass by 0.6 to 1.2 V, depending on the layer, so only the mean of many is a prediction. A state's shares are as the DFT code divides it among the atoms, and another division would give other shares.", "zero_of_the_shifts": "The blank only adds HfO₂ to HfO₂, which should shift nothing, yet its vacuum step lies 0.26 ± 0.05 V from that of the stack with no layer, for an unknown cause. So the zero of these shifts is unsure by about that much, and those from the blank were mostly more negative than the measured ones. This layer's mean shift is negative from the blank and positive from the stack with no layer, so the calculation doesn't show which way it moves a threshold.", "threshold_shift_of_all_cells_V": {"mean": -0.22, "standard_error": 0.081, "cells": 126, "mean_from_the_stack_with_no_layer": 0.052}, "r2SCAN": {"vacuum_step_hafnia_less_silica_eV": -0.948, "slab_gap_eV": 4.113, "highest_filled_state_shares": {"O": 0.95, "Si": 0.0, "Hf": 0.05, "Al": 0.0, "La": 0.0}, "lowest_empty_state_shares": {"O": 0.44, "Si": 0.01, "Hf": 0.5, "Al": 0.01, "La": 0.03}, "threshold_shift_V": -0.514, "largest_force_left_eV_per_angstrom": 0.101, "dopants": {"Al": {"effective_coordination_number": 4.15, "oxygen_bond_angstrom": 1.786, "share_of_its_oxygens_on_Si": 0.52, "share_of_its_oxygens_on_Hf": 0.43}, "La": {"effective_coordination_number": 4.92, "oxygen_bond_angstrom": 2.397, "share_of_its_oxygens_on_Si": 0.64, "share_of_its_oxygens_on_Hf": 0.55}}, "Si_O_Si_bridges": 40, "oxygens_on_one_Si": 16, "O_O_bonds": 0}, "structure_from_the_learned_potentials": {"cell_angstrom": [10.5, 10.5, 28.0], "elements": "O Si O O O O O O O O O O O Si Si Si O O Si Si O O O O Si Si O Si Si O Si O Si O O O O Si O Si Si O O O Si O O O O O Si O O O O O O O Si O Si O Si O O Si Si Si Si O O O Hf O O Hf Hf O O O O O O O O O O O O Hf O O O Hf O Hf O O O O O O Hf O Hf O O Hf Hf Hf O O Hf O O O Hf Hf O O O O Hf O Hf Hf O Hf O Hf O Hf O O Hf Hf O O O Hf O O O Hf O Al Al O O O O Al Al Al La O O O O Al O O La O", "tags": "01100111000100001100110111110001100100111000001010010110000111100011001111121122222111212221111211212221112211212222112211212122112221122211121211111111111111111111", "positions_angstrom": [[9.02, 7.674, 5.937], [7.949, 8.484, 14.58], [3.333, 7.195, 10.555], [6.569, 7.898, 8.547], [5.704, 0.952, 7.589], [10.489, 9.157, 11.848], [7.368, 9.247, 15.889], [2.646, 1.628, 9.769], [7.184, 9.766, 6.0], [5.627, 4.313, 5.371], [6.888, 3.154, 7.256], [0.98, 2.966, 11.354], [9.786, 10.264, 5.897], [10.114, 6.482, 6.275], [3.222, 9.884, 6.218], [6.782, 3.162, 5.628], [8.64, 6.746, 12.418], [1.5, 7.152, 14.832], [4.653, 4.762, 6.637], [9.652, 3.538, 5.912], [5.631, 6.024, 10.233], [0.622, 7.194, 10.308], [3.261, 10.345, 7.77], [6.08, 2.423, 9.622], [4.753, 6.942, 11.292], [2.037, 6.65, 9.775], [1.898, 9.676, 9.919], [9.082, 5.18, 12.967], [9.175, 4.836, 8.534], [6.327, 1.685, 5.137], [5.993, 0.391, 6.065], [6.899, 10.362, 9.801], [2.209, 1.931, 11.317], [0.166, 2.249, 5.77], [3.303, 5.57, 6.212], [0.037, 5.204, 12.187], [5.41, 5.811, 7.603], [2.508, 6.942, 6.63], [1.435, 0.643, 11.946], [6.951, 2.981, 13.016], [7.593, 9.011, 9.202], [2.224, 7.022, 8.222], [3.272, 8.268, 6.137], [9.987, 6.098, 7.867], [8.67, 9.215, 6.428], [1.891, 0.118, 5.596], [8.262, 8.304, 10.556], [4.352, 3.371, 7.474], [6.841, 1.65, 11.988], [10.084, 5.055, 5.465], [0.534, 0.724, 6.3], [9.812, 4.39, 9.915], [1.067, 7.062, 5.918], [3.411, 2.253, 12.312], [4.568, 6.267, 12.744], [8.748, 9.251, 8.049], [8.274, 3.358, 5.056], [9.363, 3.619, 7.495], [5.638, 2.512, 8.062], [8.168, 3.774, 16.714], [7.165, 1.407, 10.349], [2.544, 8.856, 12.523], [0.595, 4.45, 10.868], [4.597, 10.316, 5.497], [0.81, 0.624, 7.929], [6.348, 6.304, 8.803], [3.932, 2.97, 13.695], [1.54, 9.556, 11.504], [2.168, 0.381, 8.819], [7.698, 5.417, 8.798], [8.747, 1.591, 10.37], [1.903, 5.043, 10.12], [2.377, 5.438, 15.466], [5.68, 8.26, 11.494], [7.194, 9.11, 19.164], [2.026, 0.988, 22.511], [1.865, 0.003, 18.838], [5.338, 8.774, 17.33], [3.775, 7.387, 22.943], [3.775, 10.194, 22.884], [7.274, 10.196, 22.891], [7.277, 2.137, 22.942], [3.776, 4.944, 22.889], [4.096, 6.388, 15.671], [8.019, 1.19, 18.541], [1.943, 9.015, 17.328], [9.016, 4.991, 20.935], [8.051, 9.403, 13.21], [9.025, 7.712, 21.128], [9.025, 0.99, 22.514], [5.524, 10.239, 20.93], [3.713, 1.099, 19.031], [3.691, 8.946, 15.209], [5.296, 10.299, 18.807], [10.338, 1.953, 14.277], [2.026, 6.239, 22.516], [9.202, 7.958, 17.76], [2.453, 3.984, 16.942], [9.015, 10.24, 20.93], [9.232, 7.685, 15.049], [7.274, 4.946, 22.897], [5.525, 4.99, 20.934], [5.527, 0.989, 22.515], [7.223, 3.809, 19.293], [5.474, 4.881, 18.872], [0.413, 9.092, 19.391], [3.776, 2.135, 22.941], [0.276, 3.575, 21.416], [0.617, 0.93, 15.836], [2.005, 4.942, 18.704], [2.023, 4.986, 20.933], [0.162, 1.113, 18.962], [3.778, 8.824, 21.413], [2.026, 2.46, 21.124], [5.526, 7.712, 21.13], [2.023, 10.235, 20.928], [3.539, 7.829, 17.332], [9.031, 2.876, 18.414], [0.274, 10.194, 22.881], [0.277, 7.387, 22.941], [0.933, 9.66, 14.818], [3.728, 3.722, 19.209], [0.276, 8.824, 21.412], [2.218, 1.165, 16.994], [7.276, 3.58, 21.418], [9.247, 10.123, 18.775], [7.277, 7.388, 22.944], [3.776, 3.576, 21.415], [0.315, 3.923, 19.169], [0.243, 8.174, 16.36], [0.278, 2.135, 22.94], [9.024, 6.241, 22.519], [5.528, 2.462, 21.13], [1.529, 6.41, 17.284], [7.273, 7.94, 17.514], [5.527, 6.24, 22.52], [9.026, 2.464, 21.128], [0.275, 4.945, 22.887], [9.985, 10.107, 16.812], [3.837, 2.361, 17.363], [3.86, 6.246, 18.588], [2.026, 7.709, 21.126], [4.025, 1.974, 14.986], [7.275, 8.829, 21.416], [6.63, 6.057, 17.578], [6.722, 4.628, 16.379], [9.129, 3.132, 15.248], [6.588, 7.695, 13.991], [5.332, 3.814, 17.138], [3.728, 9.034, 19.213], [7.726, 2.353, 14.299], [9.792, 7.655, 11.261], [5.367, 6.345, 14.281], [7.248, 8.08, 12.181], [5.325, 10.423, 15.101], [5.343, 0.945, 17.128], [7.931, 4.147, 12.376], [2.948, 4.196, 14.054], [10.07, 2.452, 16.675], [2.261, 8.658, 14.223], [6.523, 5.219, 14.822], [9.447, 4.715, 14.453], [9.446, 0.884, 12.451], [5.428, 3.419, 13.258]]}, "structure_after_r2SCAN": {"cell_angstrom": [10.5, 10.5, 28.0], "elements": "O Si O O O O O O O O O O O Si Si Si O O Si Si O O O O Si Si O Si Si O Si O Si O O O O Si O Si Si O O O Si O O O O O Si O O O O O O O Si O Si O Si O O Si Si Si Si O O O Hf O O Hf Hf O O O O O O O O O O O O Hf O O O Hf O Hf O O O O O O Hf O Hf O O Hf Hf Hf O O Hf O O O Hf Hf O O O O Hf O Hf Hf O Hf O Hf O Hf O O Hf Hf O O O Hf O O O Hf O Al Al O O O O Al Al Al La O O O O Al O O La O", "tags": "01100111000100001100110111110001100100111000001010010110000111100011001111121122222111212221111211212221112211212222112211212122112221122211121211111111111111111111", "positions_angstrom": [[9.02, 7.674, 5.937], [8.035, 8.651, 14.488], [3.365, 7.232, 10.52], [6.569, 7.898, 8.547], [5.704, 0.952, 7.589], [10.538, 9.224, 11.829], [7.488, 9.452, 15.783], [2.652, 1.656, 9.723], [7.184, 9.766, 6.0], [5.627, 4.313, 5.371], [6.888, 3.154, 7.256], [0.964, 2.987, 11.308], [9.786, 10.264, 5.897], [10.114, 6.482, 6.275], [3.222, 9.884, 6.218], [6.782, 3.162, 5.628], [8.671, 6.815, 12.363], [1.582, 7.348, 14.746], [4.653, 4.762, 6.637], [9.652, 3.538, 5.912], [5.643, 6.033, 10.234], [0.649, 7.226, 10.304], [3.261, 10.345, 7.77], [6.06, 2.434, 9.621], [4.785, 7.004, 11.258], [2.059, 6.674, 9.776], [1.904, 9.69, 9.902], [9.112, 5.268, 12.915], [9.175, 4.836, 8.534], [6.327, 1.685, 5.137], [5.993, 0.391, 6.065], [6.894, 10.381, 9.785], [2.231, 1.998, 11.262], [0.166, 2.249, 5.77], [3.303, 5.57, 6.212], [0.082, 5.261, 12.164], [5.41, 5.811, 7.603], [2.508, 6.942, 6.63], [1.508, 0.701, 11.922], [6.995, 3.07, 12.95], [7.584, 9.027, 9.188], [2.224, 7.022, 8.222], [3.272, 8.268, 6.137], [9.987, 6.098, 7.867], [8.67, 9.215, 6.428], [1.891, 0.118, 5.596], [8.299, 8.355, 10.524], [4.352, 3.371, 7.474], [6.894, 1.704, 11.961], [10.084, 5.055, 5.465], [0.534, 0.724, 6.3], [9.826, 4.416, 9.91], [1.067, 7.062, 5.918], [3.432, 2.403, 12.217], [4.613, 6.385, 12.726], [8.748, 9.251, 8.049], [8.274, 3.358, 5.056], [9.363, 3.619, 7.495], [5.638, 2.512, 8.062], [8.234, 3.945, 16.629], [7.168, 1.428, 10.32], [2.636, 8.927, 12.454], [0.612, 4.491, 10.851], [4.597, 10.316, 5.497], [0.81, 0.624, 7.929], [6.348, 6.304, 8.803], [3.974, 3.139, 13.582], [1.584, 9.613, 11.489], [2.168, 0.381, 8.819], [7.698, 5.417, 8.798], [8.745, 1.63, 10.279], [1.931, 5.068, 10.114], [2.448, 5.627, 15.361], [5.726, 8.316, 11.411], [7.281, 9.32, 19.044], [2.112, 1.246, 22.376], [1.946, 0.232, 18.71], [5.444, 9.01, 17.206], [3.861, 7.644, 22.808], [3.861, 10.451, 22.748], [7.36, 10.453, 22.756], [7.363, 2.395, 22.806], [3.862, 5.202, 22.753], [4.171, 6.566, 15.586], [8.075, 1.393, 18.415], [2.042, 9.229, 17.203], [9.102, 5.248, 20.8], [8.103, 9.528, 13.094], [9.111, 7.97, 20.992], [9.111, 1.248, 22.378], [5.61, 10.496, 20.794], [3.807, 1.331, 18.913], [3.798, 9.133, 15.111], [5.398, 10.543, 18.68], [10.354, 2.118, 14.161], [2.112, 6.496, 22.38], [9.275, 8.16, 17.639], [2.536, 4.209, 16.834], [9.101, 10.497, 20.794], [9.329, 7.862, 14.934], [7.36, 5.204, 22.762], [5.611, 5.248, 20.799], [5.613, 1.247, 22.38], [7.3, 4.035, 19.166], [5.544, 5.098, 18.742], [0.502, 9.312, 19.248], [3.862, 2.392, 22.806], [0.362, 3.833, 21.28], [0.706, 1.127, 15.708], [2.074, 5.18, 18.587], [2.109, 5.244, 20.798], [0.226, 1.336, 18.856], [3.864, 9.082, 21.277], [2.112, 2.718, 20.988], [5.612, 7.969, 20.995], [2.109, 10.493, 20.793], [3.647, 8.063, 17.22], [9.11, 3.074, 18.319], [0.36, 10.452, 22.746], [0.363, 7.644, 22.806], [1.038, 9.864, 14.699], [3.807, 3.952, 19.086], [0.362, 9.081, 21.276], [2.276, 1.401, 16.895], [7.362, 3.838, 21.283], [9.325, 10.342, 18.65], [7.363, 7.646, 22.808], [3.862, 3.833, 21.28], [0.398, 4.153, 19.043], [0.333, 8.366, 16.28], [0.364, 2.393, 22.805], [9.11, 6.498, 22.383], [5.614, 2.72, 20.994], [1.583, 6.628, 17.176], [7.353, 8.142, 17.41], [5.613, 6.497, 22.384], [9.112, 2.721, 20.992], [0.361, 5.202, 22.751], [10.094, 10.309, 16.699], [3.906, 2.584, 17.259], [3.943, 6.471, 18.464], [2.112, 7.967, 20.99], [4.058, 2.144, 14.867], [7.361, 9.087, 21.28], [6.712, 6.262, 17.442], [6.808, 4.812, 16.27], [9.162, 3.259, 15.177], [6.663, 7.844, 13.943], [5.406, 4.021, 17.012], [3.821, 9.275, 19.08], [7.727, 2.471, 14.267], [9.829, 7.736, 11.234], [5.433, 6.505, 14.238], [7.281, 8.166, 12.13], [5.44, 10.635, 15.003], [5.424, 1.182, 17.002], [8.005, 4.199, 12.299], [3.006, 4.374, 13.948], [10.134, 2.608, 16.573], [2.358, 8.834, 14.157], [6.589, 5.347, 14.697], [9.462, 4.848, 14.408], [9.516, 0.999, 12.358], [5.475, 3.545, 13.121]]}, "run_times": ["melt and quench of 2 cells with the learned potential PET-MAD, 64 runs (164 atoms): 3,128 to 5,920 s each on 4 vCPUs (AMD EPYC).", "r²SCAN relaxation, 128 runs (164 atoms): 128 to 1,549 s each on 16 vCPUs (AMD EPYC, Intel Xeon).", "HSE06 single point, 4 runs (164 atoms): 584 to 747 s each on 16 vCPUs (Intel Xeon)."]}